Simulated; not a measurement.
{"material": "P6₃mc Ru₇B₃(10-10) on Pnma GeSe(100)", "family": "metals on semiconductors and insulators", "design": {"substrate": "GeSe", "film": "Ru7B3", "fit": 1}, "method": "One abrupt interface between two stoichiometric slabs in vacuum, at 0 K, with the film strained to the substrate. Indices are on the axes of each space group's standard setting. Each crystal was relaxed beforehand in r²SCAN+rVV10 in VASP. The learned potential PET-MAD ranked its faces and endings, and with D3 chose the arrangement, and but for magnetic metals and some other magnets set the film's thinning and inner displacements and each slab's far face, which DFT holds as they are. r²SCAN+rVV10 in our DFT code (PAW, 480 eV, dipole correction) relaxed up to 6 Å on each side of the interface, and the same atoms of each slab alone, for up to three pairs of endings. The values are those of the pair with the highest work of separation less the cost of its two cuts, which is the potential's less what the bare slabs gain in DFT. Band edges are those of the unstrained bulk crystals in HSE06, plus any spin–orbit shift from r²SCAN in VASP, lined up by the atoms' potentials in each slab's middle, and followed to the interface along any field there.", "check_against_measurements": {"summary": "The barriers were compared with published measurements on 249 pairs, whatever face was measured and with a pair's two barriers related by its measured gap, and were 0.45 eV off for electrons and 0.53 for holes (root mean square), with the largest misses on wide gaps. Their differences between two substrates under one metal beat predicting none, though for electrons only narrowly without the gaps of over 5 eV, but those between two metals on one substrate didn't: they were 0.44 eV off against 0.38, though 70% of those measured at 0.2 eV or more had the right sign. The works were compared with those of 62 pairs, mostly from liquid drops on ceramics or glass and then raised by 28% (the median by which the solid metals' calculated surface energies exceed their liquids' measured surface tensions), and were 0.76 J/m² too high on average, most of all on nitrides, SiC and diamond, and their differences were worse than predicting none (1.04 against 0.54 J/m²). The dipole is unchecked. Where two metals' barriers were calculated to differ by 0.65 eV or more, the measured difference was typically a third of that, so a ranking of metals is the calculation's, and may not hold in real contacts. The 25 electron barriers that were calculated at 0.6 eV or less, with 1.5 eV or more for holes, were 0.5 eV too low on average. About a fifth of the library was added after this comparison: most of its magnets, ordered alloys and semimetals, every crystal of over 24 atoms, and those with Pr, Nd or a noble gas. Eleven electron barriers with those metals, seven of them Cr's, were then 0.77 eV off, or 0.43 without Cr on BN, which was 2.2 eV too low. Three more were stopped unfinished.", "properties": {"electron barrier": {"bar": "missed, with an error in a change of substrate of 0.63 eV, against a bar of 0.40 and 1.31 for predicting no change", "least_change_taken_as_resolved": "0.65 eV"}, "hole barrier": {"bar": "missed, with an error in a change of substrate of 0.80 eV, against a bar of 0.40 and 1.71 for predicting no change", "least_change_taken_as_resolved": "0.8 eV"}}, "failed": {"a barrier's change between two metals on one substrate": "an error of 0.44 eV, against a bar of 0.40 and 0.38 for predicting no change", "work of separation": "an error in a change of 1.04 J/m², against a bar of 0.45 and 0.54 for predicting no change"}}, "known_limit": "Against measurements of liquid metals on crystals with a gap, this method's works of separation did worse than predicting no change. They are those of ideal, clean faces, and can be many times the measured ones, above all on diamond, SiC and nitrides.", "warnings": ["Nothing tests how far the two crystals would react in time, or whether this interface could be grown. Other faces, endings or oxygen contents can give very different values."], "caution": "Some of these results are doubtful; see the notes after them.", "substrate": {"formula": "GeSe", "space_group": "Pnma", "lattice_lengths_A": [10.904, 3.785, 4.571], "face": "(100)", "cells_in_the_ending": 1, "outer_planes_before_relaxing": "GeSe, GeSe at 2.6 Å", "on_the_relaxed_bare_face": "each element's outermost atom lies at a depth of 0.0 Å for Ge and 0.2 Å for Se", "hse06_gap_eV": 1.33, "r2scan_rvv10_gap_without_spin_orbit_coupling_eV": 1.04, "spin_orbit_coupling_included": true, "bare_ionisation_energy_eV": 4.95, "bare_electron_affinity_eV": 3.62}, "film": {"formula": "Ru7B3", "space_group": "P6_3mc", "lattice_lengths_A": [7.454, 7.454, 4.7], "face": "(10-10)", "cells_in_the_ending": 1, "outer_planes_before_relaxing": "Ru₃, B₂ at 0.7 Å, Ru at 1.0 Å, RuB at 1.7 Å", "on_the_relaxed_bare_face": "each element's outermost atom lies at a depth of 0.0 Å for Ru and 0.3 Å for B", "note": "The lattice lengths are the unstrained crystal's, and the bare levels the strained film's.", "bare_work_function_eV": 4.78}, "fit": "1 cell of Ru₇B₃(10-10) on 2 of GeSe(100), with [0001] along [001], in 34.6 Å² and 80 atoms; the film is strained by +1.6% and −2.7% in the plane and +0.7% along its normal", "values": {"electron_barrier_eV": 0.44, "hole_barrier_eV": 0.9, "work_of_separation_J_per_m2": 2.64, "shortest_distance_across_A": 2.37, "interface_dipole_eV": 0.72}, "standard_errors": {}, "definitions": {"electron_barrier_eV": "The substrate's conduction edge less the Fermi level.", "hole_barrier_eV": "The Fermi level less the substrate's valence edge.", "work_of_separation_J_per_m2": "The energy to part the interface into two relaxed slabs, with the film still strained.", "shortest_distance_across_A": "The shortest distance between an atom of the substrate and one of the film.", "interface_dipole_eV": "How far joining raises the film's levels against the substrate's, from where a common vacuum level puts them."}, "search": ["the learned potential PET-MAD, with D3's dispersion, relaxed 48 placings of 3 pairs of endings, and has a work of separation of 2.73 J/m² for this one", "GeSe ends, before relaxing and in one cell of its face, in GeSe, GeSe at 2.6 Å", "Ru₇B₃ ends, before relaxing and in one cell of its face, in Ru₃, B₂ at 0.7 Å, Ru at 1.0 Å, RuB at 1.7 Å"], "other_endings": ["in the same DFT with Ru₇B₃ ending in Ru₂, B₂ at 0.4 Å, Ru at 0.8 Å, RuB at 1.5 Å (the cut goes through a plane of Ru₃, and leaves it partly filled, with Ru₂), which ranks 0.45 J/m² behind: electron barrier 1.18 eV, hole barrier 0.15 eV, dipole +0.08 eV and work of separation 2.44 J/m², with a bare work function of 4.88 eV for Ru₇B₃ and B–Ge nearest across (its joined cell's furthest atom, of Ge, moved 1.59 Å; less sure, for charge in r²SCAN's own bands, a rearranged joined cell and the start of a reaction or of mixing)", "in the same DFT with Ru₇B₃ ending in Ru, Ru₃ at 1.3 Å, B₂ at 1.8 Å, Ru at 2.1 Å (the cut goes through a plane of Ru₃, and leaves it partly filled, with Ru), which ranks 0.57 J/m² behind: electron barrier 0.71 eV, hole barrier 0.62 eV, dipole +0.36 eV and work of separation 2.35 J/m², with a bare work function of 4.69 eV for Ru₇B₃ and Ru–Ge nearest across (its joined cell's furthest atom, of Ge, moved 1.00 Å)"], "bonding": "shortest distance across 2.37 Å (Ru–Ge, the film's atom first); contacts within 1.17 times their covalent radii and 0.7 Å of both atoms' shortest: Ru–Ge 23.1 per nm² at 2.37–2.79 Å, Ru–Se 11.6 per nm² at 2.48–2.51 Å", "structure": {"cell_A": [[0.0, 4.571, 0.0], [-7.571, 0.0, 0.0], [0.0, 0.0, 51.2]], "symbols": "Ge Se Se Ge Ge Se Se Ge Ge Se Se Ge Ge Se Se Ge Ge Se Se Ge Ge Se Se Ge Ge Se Se Ge Ge Se Se Ge Ge Se Se Ge Ge Se Se Ge Ru Ru Ru B B Ru Ru B Ru Ru Ru Ru B Ru Ru B B Ru Ru Ru Ru Ru Ru B B Ru Ru B Ru Ru Ru Ru B Ru Ru B B Ru Ru Ru", "substrate_atoms": 40, "positions_from_the_learned_potential_A": [[-0.95, 2.82, 6.81], [-2.84, 4.54, 7.02], [-0.95, 2.26, 9.28], [-2.84, 0.55, 9.49], [-0.95, 4.04, 12.32], [-2.84, 2.34, 12.59], [-0.95, 0.05, 14.82], [-2.84, 1.75, 15.09], [-0.95, 2.82, 17.77], [-2.84, 4.52, 18.04], [-0.95, 2.23, 20.27], [-2.84, 0.53, 20.54], [-0.95, 4.04, 23.23], [-2.84, 2.34, 23.49], [-0.95, 0.05, 25.72], [-2.84, 1.75, 25.99], [-0.92, 2.89, 28.59], [-2.84, 4.49, 29.05], [-1.06, 2.1, 31.05], [-2.85, 0.27, 31.61], [-4.74, 2.82, 6.81], [-6.63, 4.54, 7.02], [-4.73, 2.26, 9.28], [-6.63, 0.55, 9.49], [-4.73, 4.04, 12.32], [-6.62, 2.34, 12.59], [-4.73, 0.05, 14.82], [-6.62, 1.75, 15.09], [-4.73, 2.82, 17.77], [-6.62, 4.52, 18.04], [-4.73, 2.23, 20.27], [-6.62, 0.53, 20.54], [-4.73, 4.04, 23.23], [-6.62, 2.34, 23.49], [-4.73, 0.05, 25.72], [-6.62, 1.75, 25.99], [-4.76, 2.9, 28.56], [-6.62, 4.47, 29.23], [-4.66, 2.07, 31.03], [-6.53, 4.23, 31.83], [-6.66, 4.41, 44.39], [-4.34, 1.18, 44.17], [-1.41, 1.17, 44.17], [-4.9, 3.25, 44.14], [-0.84, 3.24, 44.13], [-2.87, 3.38, 43.51], [-6.66, 2.06, 43.17], [-2.88, 0.84, 42.77], [-0.49, 4.28, 42.21], [-5.26, 4.28, 42.22], [-4.32, 2.01, 41.65], [-1.43, 2.0, 41.65], [-6.66, 2.99, 41.21], [-2.87, 4.25, 40.91], [-6.66, 1.14, 40.26], [-1.24, 0.77, 39.96], [-4.51, 0.77, 39.96], [-0.49, 3.41, 39.54], [-5.27, 3.42, 39.54], [-2.87, 1.96, 39.3], [-2.88, 4.24, 38.18], [-0.49, 1.12, 37.94], [-5.26, 1.12, 37.94], [-1.24, 3.06, 37.53], [-4.51, 3.06, 37.52], [-6.66, 3.41, 37.18], [-2.88, 1.97, 36.59], [-6.66, 0.78, 36.3], [-4.31, 4.23, 35.76], [-1.44, 4.23, 35.77], [-0.5, 1.96, 35.26], [-5.25, 1.96, 35.26], [-2.87, 3.1, 34.65], [-6.67, 4.28, 34.45], [-2.89, 1.05, 34.02], [-5.02, 0.8, 33.57], [-0.74, 0.8, 33.57], [-4.32, 3.44, 33.05], [-1.44, 3.44, 33.08], [-6.67, 1.92, 32.6]], "relaxed_positions_A": [[-0.95, 2.82, 6.81], [-2.84, 4.54, 7.02], [-0.95, 2.26, 9.28], [-2.84, 0.55, 9.49], [-0.95, 4.04, 12.32], [-2.84, 2.34, 12.59], [-0.95, 0.05, 14.82], [-2.84, 1.75, 15.09], [-0.95, 2.82, 17.77], [-2.84, 4.52, 18.04], [-0.95, 2.23, 20.27], [-2.84, 0.53, 20.54], [-0.95, 4.04, 23.23], [-2.84, 2.34, 23.49], [-0.95, 0.05, 25.72], [-2.84, 1.75, 25.99], [-0.93, 2.89, 28.57], [-2.85, 4.47, 29.01], [-1.06, 2.12, 31.05], [-2.85, 0.33, 31.62], [-4.74, 2.82, 6.81], [-6.63, 4.54, 7.02], [-4.73, 2.26, 9.28], [-6.63, 0.55, 9.49], [-4.73, 4.04, 12.32], [-6.62, 2.34, 12.59], [-4.73, 0.05, 14.82], [-6.62, 1.75, 15.09], [-4.73, 2.82, 17.77], [-6.62, 4.52, 18.04], [-4.73, 2.23, 20.27], [-6.62, 0.53, 20.54], [-4.73, 4.04, 23.23], [-6.62, 2.34, 23.49], [-4.73, 0.05, 25.72], [-6.62, 1.75, 25.99], [-4.78, 2.89, 28.56], [-6.64, 4.47, 29.2], [-4.66, 2.11, 31.04], [-6.61, 4.23, 31.88], [-6.65, 4.41, 44.44], [-4.33, 1.18, 44.22], [-1.4, 1.18, 44.22], [-4.89, 3.25, 44.18], [-0.83, 3.25, 44.18], [-2.86, 3.39, 43.55], [-6.65, 2.07, 43.22], [-2.87, 0.84, 42.81], [-0.48, 4.28, 42.26], [-5.25, 4.29, 42.26], [-4.3, 2.01, 41.7], [-1.42, 2.01, 41.7], [-6.64, 3.0, 41.26], [-2.86, 4.26, 40.96], [-6.65, 1.14, 40.31], [-1.22, 0.77, 40.0], [-4.5, 0.78, 40.0], [-0.47, 3.41, 39.59], [-5.25, 3.43, 39.58], [-2.86, 1.96, 39.35], [-2.87, 4.24, 38.23], [-0.47, 1.14, 37.98], [-5.26, 1.14, 37.98], [-1.22, 3.08, 37.55], [-4.51, 3.08, 37.55], [-6.65, 3.42, 37.27], [-2.87, 1.97, 36.62], [-6.65, 0.75, 36.32], [-4.31, 4.24, 35.8], [-1.42, 4.24, 35.8], [-0.49, 1.97, 35.28], [-5.25, 1.97, 35.28], [-2.86, 3.14, 34.68], [-6.65, 4.27, 34.43], [-2.87, 1.09, 34.03], [-5.01, 0.84, 33.58], [-0.72, 0.84, 33.58], [-4.31, 3.47, 33.08], [-1.43, 3.47, 33.1], [-6.65, 1.93, 32.55]], "largest_force_eV_per_A": 0.064}, "notes_on_the_results": {"warnings": ["The calculated cell of GeSe differs in shape from its measured one by over 5%, so the fit and the strains may not be the real crystal's."]}, "run_times": ["structure search with the learned potential PET-MAD and D3 (80 atoms): 282 s on 16 vCPUs (AMD EPYC).", "r²SCAN+rVV10 potentials and edges of a bulk crystal in our DFT code (8 atoms): 7 s on 16 vCPUs (AMD EPYC).", "HSE06 band edges of a bulk crystal in our DFT code (8 atoms): 10 s on 16 vCPUs (AMD EPYC).", "r²SCAN+rVV10 relaxation of a slab in our DFT code, 7 runs (40 to 80 atoms): 33 to 537 s each on 16 vCPUs (AMD EPYC, Intel Xeon).", "r²SCAN+rVV10 single point of a slab in our DFT code, 7 runs (40 to 80 atoms): 48 to 194 s each on 16 vCPUs (AMD EPYC, Intel Xeon)."]}